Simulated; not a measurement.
{"formula": "W3CrB2", "space_group": "Fmm2", "property": "orbital make-up of the electronic states", "method": {"name": "r²SCAN, with Löwdin's projections of the states", "program": "our DFT code", "known_error": "In our tests on 61 crystals, our DFT code and VASP agreed within 0.05 eV on a centre and 1 point on a share nine times in ten, but another choice of orbitals often changes a share by 10 to 60% of itself, and typically moves a centre by 0.1 eV, or by 0.3 for an early metal's d and 0.7 for a metal's p."}, "notes": ["Our DFT code projects the states on free atoms' orbitals, made orthogonal by Löwdin's method, and our own script averages over energy, so counts and shares are approximate.", "A shell's centre is the mean energy of the middle 80% of its filled states, over all its element's atoms, and its marks are the means around their 10% and 90% points. Its count includes its share of the bonds, so a formally empty shell has one too.", "Energies are from the Fermi level, and states are counted down to −17 eV. A shell may have gaps between its marks, so its centre is a mean and needn't be a level. Weight in a distant band can pull a mark far out, and the centre too.", "Densities of states are of both spins, and are converged to about 5%, except beside narrow peaks and in dips. Those at the Fermi level are averaged over about 0.1 eV, so beside a steep edge they take in its tail.", "The rest of the states lies in shells that aren't named, such as most elements' outer s, or in no orbital, as between the atoms. Most metals' empty p shells aren't projected on, so their neighbours' counts and shares take in part of that weight.", "These states are calculated without spin–orbit coupling, which would split W 5d.", "The remaining notes are on the crystal's structure and ground state.", "r²SCAN puts the magnetic metals Cr, Fe and Co too low in energy beside many of their compounds, so one that has been made can seem unstable, most of all where that element is among its competing phases.", "A non-collinear magnetic order, of which none was calculated, may be lower.", "r²SCAN can give a metal moments that are too large, or that the real one lacks, and can choose the wrong order."], "caution": "The crystal's structure or ground state is in some doubt; see the notes after the results.", "values": {"filled_shells": {"W 5d": {"electrons_per_atom": 4.9, "centre_eV": -3.47, "lower_mark_eV": -6.8, "upper_mark_eV": -0.9}, "Cr 3d": {"electrons_per_atom": 5.1, "centre_eV": -2.3, "lower_mark_eV": -5.2, "upper_mark_eV": -0.4}, "B 2p": {"electrons_per_atom": 2.6, "centre_eV": -4.62, "lower_mark_eV": -8.1, "upper_mark_eV": -2.3}}, "states_at_the_fermi_level_per_eV_per_atom": 0.63, "mean_states_per_eV_per_atom_in_ranges_from_the_fermi_level": {"−1.5 to 0 eV": 0.51, "−0.3 to 0 eV": 0.5, "0 to 0.3 eV": 0.51, "0 to 1.5 eV": 0.53}, "shares_at_the_fermi_level_percent": {"W 5d": 48, "Cr 3d": 41, "B 2p": 5, "the rest": 7}, "states_at_the_fermi_level_per_eV_per_atom_of_its_element": {"W 5d": 0.6, "Cr 3d": 1.53, "B 2p": 0.09}}, "structure": {"cell": {"a": 4.648, "b": 7.821, "c": 7.729}, "sites": [["W", "4a", 0, 0, 0], ["W", "8c", 0, 0.168, 0.3314], ["Cr", "4a", 0, 0, 0.6571], ["B", "8b", 0.25, 0.25, 0.0826]], "relaxed_in": "r²SCAN", "starting_structure": "a calculated one from the Open Quantum Materials Database"}, "ground_state": {"method": "r²SCAN", "program": "our DFT code", "energy_above_hull_meV_per_atom": 78, "magnetic_order": "ferromagnetic", "kind_of_order_is_decided_in_this_method": false}, "notes_on_the_results": {"notes": ["Within 1.5 eV of the Fermi level the density of states, per eV and atom and averaged over about 0.1 eV, is highest (0.64) at +1.45 eV. Within 1.5 eV of the Fermi level it is lowest (0.42) at −0.95 eV.", "The remaining notes are on the crystal's structure and ground state.", "The magnetic order is undecided, since the lowest states are too close to rank with confidence."]}, "run_times": {"this_property": ["Our DFT code, r²SCAN single point with density of states (6 atoms, 10×10×10 k-mesh, 19×19×19 k-mesh for the density of states, spin-polarised): 1.9 min on 16 vCPUs (Intel Xeon)."]}}